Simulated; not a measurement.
{"formula": "LiTlThCl6", "space_group": "P-31c", "property": "refractive index and optical absorption", "method": {"name": "r²SCAN with spin–orbit coupling, by independent particles, with the shift that would give HSE06's gap without the coupling, and without excitons, local fields or phonons", "program": "dft", "known_error": "In our tests it missed 15 measured gaps of compounds of Tl, Pb or Bi by 0.4 eV on average, mostly too low, and eight refractive indices were 4% too high."}, "notes": ["Each transition is smeared by 0.1 eV, which limits how well an onset is placed.", "In our tests on five halides of Tl or Pb, HSE06's gap with the coupling was 0.4 to 1.0 eV narrower than the measured one.", "The remaining notes are on the crystal's structure and ground state.", "Without spin–orbit coupling, the gap in r²SCAN+rVV10 of a halide of Tl or Pb is typically about 10% too narrow.", "With spin–orbit coupling a gap in r²SCAN+rVV10 is usually too narrow, so it needn't be nearer the real one than the gap without."], "structure": {"cell": {"a": 6.832, "c": 13.502}, "sites": [["Li", "2c", "1/3", "2/3", 0.25], ["Tl", "2b", 0, 0, 0], ["Th", "2d", "2/3", "1/3", 0.25], ["Cl", "12i", 0.0123, 0.3782, 0.1378]], "relaxed_in": "r²SCAN+rVV10", "starting_structure": "a calculated one from the Alexandria database"}, "values": {"refractive_index_at_long_wavelengths": 1.76, "electronic_permittivity": 3.09, "refractive_index_at_589_nm": 1.79, "birefringence_at_long_wavelengths": 0.002, "birefringence_at_589_nm": 0.001, "abbe_number": 35, "onset_of_direct_absorption_at_1_per_μm_eV": 5.45, "onset_above_band_gap_eV": 0.38, "onset_of_direct_absorption_at_10_per_μm_eV": 5.72, "direct_absorption_at_589_nm_per_μm": 0, "efficiency_of_an_ideal_solar_cell_0.5_μm_thick_by_direct_absorption_percent": 0.0}, "ground_state": {"method": "r²SCAN+rVV10", "program": "dft", "energy_above_hull_meV_per_atom": 64, "magnetic_order": "none"}, "notes_on_the_results": {"notes": ["Every transition is moved up by 1.16 eV, which without the coupling would make the least direct gap 5.42 eV, as in HSE06. The coupling narrows r²SCAN's least direct gap by 0.15 eV, to 4.12 eV, which the shift makes 5.28 eV. It narrows r²SCAN's band gap by 0.15 eV, and the same change turns the 5.21 eV in HSE06 into 5.06 eV.", "Some polarisation reaches 1 per μm at 5.36 eV, and at 5.48 eV all of them do, a spread of 0.12 eV. By axis, it is first reached at 5.48 eV across c and 5.36 eV along c.", "Up to 12 eV, the mean ε₂, smoothed by 0.1 eV, has a peak of 5.2 at 7.7 eV.", "Without the coupling, by the same functional and shift, absorption would reach 1 per μm at 5.61 eV, which is 0.40 eV above its band gap of 5.21 eV; the spread between polarisations would be 0.16 eV; the index at 589 nm would be 1.78; the Abbe number would be 35.7; a film's efficiency would be 0.0%."]}, "run_times": {"this_property": ["r²SCAN single point, 2 runs (18 atoms): 8 s (32 k-points) and 12 s (75 k-points) on 4 vCPUs (AMD EPYC).", "r²SCAN single point with band energies (18 atoms, 32 k-points, bands at 28 k-points): 10 s on 16 vCPUs (Intel Xeon).", "r²SCAN single point with band energies (18 atoms, 32 k-points, bands at 3 k-points): 22 s on 4 vCPUs (Intel Xeon).", "HSE06 single point with band energies (18 atoms, 12 k-points, bands at 3 k-points): 30 s on 16 vCPUs (Intel Xeon).", "r²SCAN+SOC single point with band energies (18 atoms, 32 k-points, with a search for the band edges over many further k-points): 22 s on 16 vCPUs (Intel Xeon).", "r²SCAN+SOC single point with independent-particle optics (18 atoms, 48 k-points, 1,296-point k-mesh for the optics, 380 bands): 16 min on 16 vCPUs (Intel Xeon).", "r²SCAN single point with independent-particle optics (18 atoms, 48 k-points, 1,296-point k-mesh for the optics, 190 bands): 46 s on 16 vCPUs (AMD EPYC).", "r²SCAN single point with independent-particle optics (18 atoms, 32 k-points, 190 bands, k·p interpolation between the k-points): 77 s on 4 vCPUs (AMD EPYC).", "Together these used 5.0 vCPU-hours."]}}